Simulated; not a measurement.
{"formula": "LiScSi2O6", "space_group": "P2_1/c", "property": "orbital make-up of the electronic states", "method": {"name": "r²SCAN, with Löwdin's projections of the states", "program": "our DFT code", "known_error": "In our tests on 61 crystals, our DFT code and VASP agreed within 0.05 eV on a centre and 1 point on a share nine times in ten, but another choice of orbitals often changes a share by 10 to 60% of itself, and typically moves a centre by 0.1 eV, or by 0.3 for an early metal's d and 0.7 for a metal's p."}, "notes": ["Our DFT code projects the states on free atoms' orbitals, made orthogonal by Löwdin's method, and our own script averages over energy, so counts and shares are approximate.", "A shell's centre is the mean energy of the middle 80% of its filled states, over all its element's atoms, and its marks are the means around their 10% and 90% points. Its count includes its share of the bonds, so a formally empty shell has one too.", "What a shell has below the lowest energy that is counted, as in the 2s bands of N, O and F, is left out, so its count can be short.", "Energies are from the valence-band top, and states are counted down to −12 eV. A shell may have gaps between its marks, so its centre is a mean and needn't be a level. Weight in a distant band can pull a mark far out, and the centre too.", "The shares of the highest filled and the lowest empty state are means over any states that are degenerate with them. Those within 0.3 eV can differ, since a flatter band nearby can outweigh that state.", "The rest of the states lies in shells that aren't named, such as most elements' outer s, or in no orbital, as between the atoms. Most metals' empty p shells aren't projected on, so their neighbours' counts and shares take in part of that weight.", "The d shell of Sc is wide enough to take in part of the neighbours' states, so its weight in the filled states can be too high.", "The remaining notes are on the crystal's structure and ground state.", "The gap in r²SCAN is typically 20 to 30% too narrow, by our tests."], "structure": {"cell": {"a": 9.377, "b": 8.979, "c": 5.347, "beta": 101.96}, "sites": [["Li", "4e", 0.2482, 0.0027, 0.0085], ["Sc", "4e", 0.2505, 0.1434, 0.5099], ["Si", "4e", 0.05, 0.6635, 0.7626], ["Si", "4e", 0.4501, 0.6638, 0.2189], ["O", "4e", 0.1071, 0.744, 0.5276], ["O", "4e", 0.1199, 0.5, 0.7844], ["O", "4e", 0.1283, 0.1673, 0.796], ["O", "4e", 0.3712, 0.1649, 0.2211], ["O", "4e", 0.3749, 0.505, 0.2382], ["O", "4e", 0.398, 0.7264, 0.9267]], "relaxed_in": "r²SCAN", "starting_structure": "a calculated one from the Materials Project"}, "values": {"filled_shells": {"Sc 3d": {"electrons_per_atom": 1.2, "centre_eV": -2.63, "lower_mark_eV": -4.6, "upper_mark_eV": -0.7}, "Si 3p": {"electrons_per_atom": 0.9, "centre_eV": -4.08, "lower_mark_eV": -6.3, "upper_mark_eV": -1.8}, "O 2p": {"electrons_per_atom": 5.1, "centre_eV": -2.25, "lower_mark_eV": -5.4, "upper_mark_eV": -0.4}}, "shares_within_0.3_eV_of_the_valence_band_top_percent": {"O 2p": 96, "Sc 3d": 1, "Si 3p": 1, "the rest": 2}, "shares_within_0.3_eV_of_the_conduction_band_bottom_percent": {"Sc 3d": 88, "O 2p": 7, "Si 3p": 1, "the rest": 3}, "shares_of_the_highest_filled_state_percent": {"O 2p": 98, "Sc 3d": 1, "the rest": 1}, "shares_of_the_lowest_empty_state_percent": {"Sc 3d": 88, "O 2p": 6, "Si 3p": 2, "the rest": 4}}, "ground_state": {"method": "r²SCAN", "program": "our DFT code", "energy_above_hull_meV_per_atom": 0, "magnetic_order": "none"}, "run_times": {"this_property": ["Our DFT code, r²SCAN single point with density of states (40 atoms, 45 k-points, 462-point k-mesh for the density of states): 49 s on 16 vCPUs (AMD EPYC)."]}}